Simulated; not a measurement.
{"formula": "BiCdO2Cl", "space_group": "P2_1/m", "property": "relaxed structure and ground state", "method": {"name": "AM05", "program": "VASP 6.6.1", "in_general": "The crystal is relaxed with density functional theory in VASP, a plane-wave PAW code, using AM05, a GGA functional, with spin. DFT starts from a learned potential's guess (PET-MAD or PET-OMat) where that lies near the starting structure, and from the starting structure too where the guess goes far. A few collinear magnetic orders are tried wherever a moment survives, and the relaxation keeps the starting symmetry unless such an order lowers it. All this is at 0 K, for perfectly ordered crystals, without zero-point energy, spin–orbit coupling, a Hubbard U or long-range dispersion forces. VASP gives the energies, forces and stresses, and our own optimiser moves the atoms and the cell, with the stress corrected for the finite cutoff.", "caveats": ["Spin–orbit coupling, which is left out, may narrow this gap. In our tests on 266 insulators with bismuth, pooled over methods from PBE and r²SCAN to hybrids and G₀W₀, it took 0.45 eV off the gap in the median, and up to 1.7."]}, "structure": {"cell": {"a": 6.301, "b": 4.208, "c": 7.541, "beta": 95.1}, "sites": [["Bi", "2e", 0.1882, 0.25, 0.3936], ["Cd", "2e", 0.139, 0.25, 0.884], ["O", "2e", 0.9522, 0.25, 0.5952], ["O", "2e", 0.9998, 0.25, 0.1455], ["Cl", "2e", 0.5056, 0.25, 0.7866]], "relaxed_in": "AM05", "starting_structure": "a measured one from the Crystallography Open Database", "before_relaxation": {"space_group": "P2_1/m", "cell": {"a": 6.059, "b": 4.14, "c": 7.588, "beta": 101.53}, "sites": [["Bi", "2e", 0.1899, 0.25, 0.4046], ["Cd", "2e", 0.1637, 0.25, 0.9092], ["O", "2e", 0.945, 0.25, 0.6], ["O", "2e", 0.987, 0.25, 0.136], ["Cl", "2e", 0.536, 0.25, 0.8182]]}}, "values": {"volume_Å3_per_atom": 19.91, "density_g_per_cm3": 6.49, "band_gap_eV": 2.91, "least_direct_gap_eV": 3.25, "magnetic_order": "none"}, "measured": ["Measured at 293 K: a = 6.059 Å, b = 4.140 Å, c = 7.588 Å and β = 101.53° (Kirik et al., Acta Crystallographica C, 2001; COD 2012362). The relaxed volume is 6.8% larger. In the measured cell, the relaxed fractional coordinates put every atom within 0.28 Å of its measured place."], "notes_on_the_results": {"notes": ["Relaxed BiCdO₂Cl: space group P2_1/m, 10 atoms in the primitive cell, 19.91 Å³ per atom, 6.49 g/cm³", "Neighbours: Bi has 4 O (1 at 2.12, 1 at 2.22 and 2 at 2.29 Å) and 2 Cl at 3.23 Å [1 more Cl at 3.42 Å]. Cd has 4 O (1 at 2.23, 2 at 2.28 and 1 at 2.38 Å) and 1 Cl at 2.49 Å [distorted CdO₄Cl square pyramid]. O1 has 3 Bi (1 at 2.22 and 2 at 2.29 Å) and 1 Cd at 2.38 Å. O2 has 1 Bi at 2.12 Å and 3 Cd (1 at 2.23 and 2 at 2.28 Å). Cl has 1 Cd at 2.49 Å and 2 Bi at 3.23 Å. The shortest Cd–Cd distance is 3.33 Å, Bi–Cd 3.51 Å and Bi–Bi 3.65 Å.", "The strongest bonds, judged by their lengths, form layers, and the shortest contact between those is Bi–Cl at 3.23 Å.", "Elemental O couldn't be calculated in AM05, so there is no formation energy.", "Elemental Cl couldn't be calculated in AM05, so there is no formation energy.", "Magnetism: no moments survive from a start with parallel spins.", "Band gap (AM05): 2.91 eV, indirect, from the zone-boundary point k = (0.5, 0, −0.5) to the zone-boundary point k = (0, 0, 0.5). The least direct gap is 3.25 eV, at a point near k = (0.07, 0, 0.49). Spin–orbit coupling, which is left out, may narrow this gap. In our tests on 266 insulators with bismuth, pooled over methods from PBE and r²SCAN to hybrids and G₀W₀, it took 0.45 eV off the gap in the median, and up to 1.7. Here k is in the reciprocal axes of the conventional cell."]}, "run_times": {"this_calculation": ["VASP, AM05 single point (10 atoms, 32 k-points, spin-polarised, light settings): 74 s on 16 vCPUs (AMD EPYC).", "The learned potential PET-OMat, finite-difference Hessian to precondition DFT's relaxation, 3 runs (10 atoms): 10 to 12 s each on 4 vCPUs (Intel Xeon), summing to 33 s.", "VASP, AM05 relaxation, 3 runs (10 atoms): from 99 s (24 k-points, 3 steps) to 3.8 min (32 k-points, 8 steps) on 16 vCPUs, summing to 8.1 min.", "VASP, AM05 single point with band energies (10 atoms, 48 k-points, bands at 168 k-points): 2.9 min on 16 vCPUs (AMD EPYC).", "Together these used 3.3 vCPU-hours."]}}